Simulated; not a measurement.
{"material": "amorphous SiO₂/largely crystalline HfO₂ with an oxide layer of 75% Ce and 25% Nb", "family": "dipole layers between amorphous silica and largely crystalline hafnia", "design": {"dopant": "Nb", "codopant": "Ce", "share": 75}, "added_cations_1e14_per_cm2": {"Ce": 5.44, "Nb": 1.81}, "method": "Learned potentials made this structure. NEP89 quenched the two films, and PET-MAD relaxed them, and then, with every mass set to 25 u, melted the middle of the stack at 5000 K, held it at 3200 K for 4.5 ps, cooled it to 1400 K in 9 ps and then to 100 K, and relaxed it. r²SCAN at 500 eV (PAW, Γ point, dipole correction) then relaxed it for up to 12 steps, towards 0.12 eV/Å. Atoms tagged 0 stayed where the potentials put them, and those tagged 2 moved as one body. The undoped stacks' and crystalline oxides' values were calculated beforehand in the DFT code, with the same PAW files. A threshold shift is the vacuum step of a blank, which is the same stack with a layer of HfO₂, less this stack's.", "check_against_measurements": "This method missed its check: for six elements, differences between mean shifts were 0.32 V off, where 0.25 was allowed and predicting no change gives 0.44. That supports a large change's direction, and not its size. The other quantities are unchecked. No measured shift was compared for Ce. No measured shift was compared for Nb.", "limits": "There is no silicon channel, gate metal or fixed charge, and the layer was put at the interface by hand. The potentials have no explicit long-range electrostatics. PET-MAD's energies favour large dipoles more than r²SCAN's do, so it probably exaggerates differences between layers. The slab's free faces can set its gap. The melt's height is fixed by an assumed volume for each oxide, which the added thickness mostly repeats.", "note": "This is one small glass. Its step scatters from glass to glass by 0.6 to 1.2 V, depending on the layer, so only the mean of many is a prediction. A state's shares are as the DFT code divides it among the atoms, and another division would give other shares.", "zero_of_the_shifts": "The blank only adds HfO₂ to HfO₂, which should shift nothing, yet its vacuum step lies 0.26 ± 0.05 V from that of the stack with no layer, for an unknown cause. So the zero of these shifts is unsure by about that much, and those from the blank were mostly more negative than the measured ones.", "threshold_shift_of_all_cells_V": {"mean": -0.548, "standard_error": 0.058, "cells": 121, "mean_from_the_stack_with_no_layer": -0.285}, "r2SCAN": {"vacuum_step_hafnia_less_silica_eV": -0.919, "slab_gap_eV": 1.549, "highest_filled_state_shares": {"O": 0.87, "Si": 0.0, "Hf": 0.03, "Ce": 0.1, "Nb": 0.0}, "lowest_empty_state_shares": {"O": 0.03, "Si": 0.0, "Hf": 0.0, "Ce": 0.97, "Nb": 0.0}, "threshold_shift_V": -0.601, "largest_force_left_eV_per_angstrom": 0.093, "dopants": {"Ce": {"effective_coordination_number": 5.04, "oxygen_bond_angstrom": 2.236, "share_of_its_oxygens_on_Si": 0.2, "share_of_its_oxygens_on_Hf": 0.64}, "Nb": {"effective_coordination_number": 4.77, "oxygen_bond_angstrom": 1.916, "share_of_its_oxygens_on_Si": 0.11, "share_of_its_oxygens_on_Hf": 0.56}}, "Si_O_Si_bridges": 44, "oxygens_on_one_Si": 8, "O_O_bonds": 0}, "structure_from_the_learned_potentials": {"cell_angstrom": [10.5, 10.5, 30.0], "elements": "O Si O Si O O O Si O O Si Si O O Si Si O Si O Si O O O O O O Si O O Si Si O Si O O O O O O O O O Si O Si Si Si Si O O O O O O O O Si Si O O O O Si Si O O Si O O O O Si O O Hf O Hf O O O O O O O Hf Hf O Hf O O O O O O O O O O O Hf O Hf O O O Hf Hf O Hf O Hf O O O O Hf O O O O O Hf Hf Hf O Hf O Hf O O O O O Hf Hf O Hf Hf Hf O Hf O Hf O Ce O O O O O Nb O O O O O Ce O O O Ce O O Ce Nb O Ce O Ce", "tags": "1001101011100111000101100011100111001000000110010111100010001011001111101211211111111112221221112222222121112221222121212221111122212112222111221111111111111111111111111", "positions_angstrom": [[4.445, 3.32, 11.668], [8.084, 5.656, 6.747], [2.458, 1.23, 7.943], [1.655, 0.825, 12.265], [3.955, 6.094, 10.065], [4.621, 7.228, 5.652], [2.504, 2.938, 9.973], [8.967, 0.831, 7.332], [2.561, 8.515, 14.836], [5.931, 7.594, 10.146], [2.836, 3.381, 11.479], [7.81, 8.662, 6.949], [7.625, 8.585, 8.582], [8.366, 6.626, 10.721], [2.94, 6.292, 11.293], [6.484, 9.037, 9.654], [8.011, 5.58, 8.376], [2.859, 3.557, 5.914], [8.404, 7.239, 6.42], [6.79, 6.6, 11.096], [5.014, 1.647, 7.39], [8.632, 3.365, 16.555], [7.115, 2.381, 18.738], [6.356, 9.006, 6.317], [0.539, 3.223, 8.112], [4.599, 8.04, 8.116], [5.903, 3.483, 10.983], [2.003, 2.409, 12.451], [6.86, 7.411, 12.525], [5.016, 5.669, 6.066], [3.93, 6.607, 8.542], [6.849, 9.693, 11.109], [1.22, 7.406, 9.334], [2.265, 4.872, 11.617], [9.648, 1.973, 6.383], [4.716, 5.544, 7.644], [1.293, 0.593, 10.669], [10.43, 6.488, 9.1], [6.643, 5.344, 5.982], [5.637, 10.237, 8.905], [2.336, 6.854, 8.3], [2.965, 3.714, 7.526], [6.07, 1.26, 8.537], [7.095, 3.107, 11.993], [9.678, 7.367, 17.532], [10.417, 3.417, 6.593], [4.815, 8.59, 6.586], [9.389, 0.201, 12.155], [9.85, 0.458, 8.626], [9.683, 9.7, 10.923], [8.37, 9.831, 13.1], [2.878, 0.014, 12.884], [1.758, 7.281, 10.851], [3.967, 4.629, 5.319], [7.546, 1.38, 7.89], [0.984, 8.976, 9.191], [6.956, 9.058, 12.625], [3.644, 0.997, 6.801], [3.87, 9.921, 6.371], [9.304, 4.615, 6.362], [6.204, 5.108, 10.864], [1.226, 3.705, 5.611], [9.083, 5.652, 9.653], [8.717, 3.205, 11.83], [8.76, 9.914, 6.544], [3.258, 1.998, 5.555], [0.213, 10.236, 9.787], [5.937, 9.515, 13.765], [5.971, 2.447, 9.7], [9.181, 4.221, 10.548], [9.051, 1.637, 11.478], [2.073, 2.758, 8.478], [10.352, 7.273, 19.038], [3.256, 9.135, 22.859], [8.189, 4.294, 18.378], [8.79, 7.876, 21.062], [1.504, 8.021, 23.144], [1.48, 7.993, 21.055], [2.78, 4.762, 14.186], [0.238, 2.124, 18.617], [9.342, 0.023, 20.129], [7.925, 5.706, 19.953], [5.043, 2.386, 21.034], [2.855, 6.318, 16.098], [3.232, 1.39, 20.453], [3.07, 6.741, 20.494], [6.776, 9.575, 19.932], [10.255, 0.108, 24.247], [8.503, 4.205, 24.673], [5.002, 4.205, 24.681], [0.406, 7.469, 16.46], [8.506, 1.4, 24.622], [1.506, 9.459, 24.671], [4.91, 7.637, 21.042], [1.408, 5.486, 20.646], [4.57, 8.192, 16.57], [10.254, 9.135, 22.858], [8.503, 9.457, 24.673], [5.004, 6.648, 24.624], [3.256, 5.355, 24.249], [10.251, 1.358, 22.663], [3.256, 0.104, 24.25], [1.501, 6.649, 24.616], [6.504, 0.108, 16.742], [1.5, 1.401, 24.62], [10.189, 1.731, 20.503], [9.914, 6.073, 20.62], [8.376, 2.424, 21.045], [6.754, 0.106, 24.25], [3.257, 3.885, 22.858], [8.502, 2.77, 23.147], [4.917, 1.663, 15.034], [6.75, 3.886, 22.86], [3.256, 1.358, 22.667], [5.005, 9.456, 24.677], [2.316, 8.311, 16.916], [6.749, 6.609, 22.668], [3.145, 7.716, 18.698], [6.752, 9.137, 22.857], [1.547, 2.722, 21.034], [10.254, 6.608, 22.663], [8.503, 8.021, 23.147], [6.753, 5.354, 24.251], [0.284, 9.218, 19.928], [3.565, 5.101, 19.383], [9.788, 2.527, 15.174], [4.702, 0.413, 19.538], [1.376, 0.994, 17.391], [1.507, 4.207, 24.673], [3.255, 6.608, 22.666], [5.008, 1.399, 24.626], [1.561, 2.279, 15.752], [8.505, 6.646, 24.617], [1.606, 3.95, 19.284], [6.863, 7.525, 20.425], [10.255, 3.883, 22.858], [5.004, 8.018, 23.148], [1.506, 2.77, 23.146], [10.255, 5.355, 24.246], [6.08, 7.248, 18.617], [6.644, 1.284, 20.37], [1.52, 0.228, 20.446], [5.003, 2.768, 23.15], [6.753, 1.36, 22.666], [5.324, 9.327, 18.174], [0.224, 0.523, 13.072], [2.737, 2.221, 18.694], [8.718, 8.672, 17.513], [8.932, 5.952, 17.228], [9.298, 3.555, 13.304], [2.471, 6.707, 14.162], [1.533, 4.616, 17.462], [6.427, 4.645, 17.444], [8.016, 1.469, 14.952], [0.989, 9.554, 18.068], [3.023, 10.317, 16.777], [8.391, 9.888, 15.71], [9.989, 4.287, 19.563], [8.556, 7.745, 14.884], [3.626, 6.894, 12.628], [9.478, 5.988, 14.807], [0.251, 4.427, 15.245], [10.179, 0.688, 16.167], [6.355, 2.348, 16.353], [2.353, 4.043, 15.87], [4.096, 3.842, 16.504], [4.676, 5.841, 17.566], [0.752, 6.704, 13.634], [4.113, 10.258, 14.671]]}, "structure_after_r2SCAN": {"cell_angstrom": [10.5, 10.5, 30.0], "elements": "O Si O Si O O O Si O O Si Si O O Si Si O Si O Si O O O O O O Si O O Si Si O Si O O O O O O O O O Si O Si Si Si Si O O O O O O O O Si Si O O O O Si Si O O Si O O O O Si O O Hf O Hf O O O O O O O Hf Hf O Hf O O O O O O O O O O O Hf O Hf O O O Hf Hf O Hf O Hf O O O O Hf O O O O O Hf Hf Hf O Hf O Hf O O O O O Hf Hf O Hf Hf Hf O Hf O Hf O Ce O O O O O Nb O O O O O Ce O O O Ce O O Ce Nb O Ce O Ce", "tags": "1001101011100111000101100011100111001000000110010111100010001011001111101211211111111112221221112222222121112221222121212221111122212112222111221111111111111111111111111", "positions_angstrom": [[4.461, 3.316, 11.669], [8.084, 5.656, 6.747], [2.458, 1.23, 7.943], [1.681, 0.822, 12.25], [3.961, 6.092, 10.063], [4.621, 7.228, 5.652], [2.517, 2.95, 9.967], [8.967, 0.831, 7.332], [2.499, 8.596, 14.82], [5.93, 7.604, 10.143], [2.852, 3.385, 11.475], [7.81, 8.662, 6.949], [7.625, 8.585, 8.582], [8.366, 6.637, 10.711], [2.946, 6.3, 11.289], [6.489, 9.045, 9.656], [8.011, 5.58, 8.376], [2.859, 3.557, 5.914], [8.404, 7.239, 6.42], [6.791, 6.614, 11.091], [5.014, 1.647, 7.39], [8.623, 3.406, 16.583], [7.065, 2.445, 18.709], [6.356, 9.006, 6.317], [0.539, 3.223, 8.112], [4.599, 8.04, 8.116], [5.916, 3.49, 10.974], [2.016, 2.408, 12.438], [6.868, 7.428, 12.523], [5.016, 5.669, 6.066], [3.93, 6.607, 8.542], [6.856, 9.7, 11.112], [1.22, 7.406, 9.332], [2.288, 4.876, 11.626], [9.648, 1.973, 6.383], [4.716, 5.544, 7.644], [1.306, 0.596, 10.655], [10.43, 6.488, 9.1], [6.643, 5.344, 5.982], [5.637, 10.237, 8.905], [2.336, 6.854, 8.3], [2.965, 3.714, 7.526], [6.07, 1.26, 8.537], [7.112, 3.112, 11.978], [9.655, 7.427, 17.519], [10.417, 3.417, 6.593], [4.815, 8.59, 6.586], [9.417, 0.214, 12.15], [9.85, 0.458, 8.626], [9.69, 9.705, 10.92], [8.388, 9.866, 13.096], [2.915, 0.022, 12.858], [1.753, 7.274, 10.847], [3.967, 4.629, 5.319], [7.546, 1.38, 7.89], [0.984, 8.976, 9.191], [6.978, 9.076, 12.632], [3.644, 0.997, 6.801], [3.87, 9.921, 6.371], [9.304, 4.615, 6.362], [6.207, 5.12, 10.878], [1.226, 3.705, 5.611], [9.084, 5.658, 9.649], [8.733, 3.215, 11.825], [8.76, 9.914, 6.544], [3.258, 1.998, 5.555], [0.218, 10.238, 9.783], [5.97, 9.544, 13.774], [5.976, 2.452, 9.693], [9.19, 4.232, 10.545], [9.081, 1.652, 11.479], [2.073, 2.758, 8.478], [10.357, 7.331, 19.003], [3.241, 9.208, 22.835], [8.174, 4.367, 18.388], [8.796, 7.964, 21.022], [1.488, 8.094, 23.121], [1.453, 8.055, 21.022], [2.715, 4.842, 14.184], [0.222, 2.214, 18.604], [9.309, 0.109, 20.089], [7.918, 5.8, 19.922], [5.021, 2.458, 21.009], [2.808, 6.401, 16.073], [3.208, 1.448, 20.448], [3.06, 6.822, 20.473], [6.757, 9.642, 19.906], [10.239, 0.181, 24.223], [8.488, 4.278, 24.65], [4.986, 4.278, 24.657], [0.351, 7.554, 16.414], [8.49, 1.473, 24.598], [1.491, 9.532, 24.647], [4.895, 7.725, 21.006], [1.407, 5.56, 20.611], [4.549, 8.303, 16.499], [10.238, 9.208, 22.834], [8.487, 9.53, 24.649], [4.988, 6.721, 24.6], [3.24, 5.428, 24.226], [10.236, 1.431, 22.639], [3.241, 0.178, 24.226], [1.486, 6.722, 24.592], [6.51, 0.173, 16.756], [1.484, 1.474, 24.596], [10.162, 1.798, 20.492], [9.922, 6.15, 20.607], [8.343, 2.508, 21.006], [6.739, 0.179, 24.226], [3.241, 3.958, 22.835], [8.487, 2.843, 23.124], [4.88, 1.673, 15.102], [6.735, 3.959, 22.836], [3.24, 1.432, 22.644], [4.989, 9.529, 24.653], [2.271, 8.387, 16.901], [6.733, 6.682, 22.644], [3.148, 7.786, 18.655], [6.736, 9.21, 22.834], [1.537, 2.797, 21.009], [10.238, 6.681, 22.639], [8.487, 8.094, 23.123], [6.737, 5.427, 24.228], [0.237, 9.286, 19.921], [3.593, 5.193, 19.362], [9.775, 2.586, 15.196], [4.672, 0.46, 19.548], [1.37, 1.062, 17.403], [1.491, 4.28, 24.649], [3.24, 6.682, 22.642], [4.992, 1.472, 24.602], [1.528, 2.375, 15.791], [8.49, 6.72, 24.593], [1.576, 4.017, 19.266], [6.856, 7.591, 20.412], [10.24, 3.956, 22.834], [4.988, 8.091, 23.124], [1.49, 2.843, 23.122], [10.24, 5.428, 24.222], [6.046, 7.293, 18.605], [6.616, 1.35, 20.372], [1.489, 0.288, 20.425], [4.988, 2.841, 23.126], [6.737, 1.433, 22.642], [5.309, 9.371, 18.178], [0.256, 0.51, 13.06], [2.723, 2.286, 18.674], [8.684, 8.724, 17.523], [8.919, 6.01, 17.207], [9.3, 3.572, 13.3], [2.437, 6.786, 14.136], [1.496, 4.77, 17.478], [6.419, 4.687, 17.394], [8.001, 1.537, 14.962], [0.952, 9.619, 18.054], [2.992, 10.387, 16.754], [8.379, 9.937, 15.714], [9.971, 4.361, 19.558], [8.474, 7.83, 14.895], [3.617, 6.936, 12.619], [9.446, 6.075, 14.798], [0.21, 4.494, 15.242], [10.174, 0.742, 16.152], [6.358, 2.392, 16.39], [2.286, 4.159, 15.884], [4.037, 3.933, 16.496], [4.651, 5.897, 17.543], [0.716, 6.771, 13.618], [4.111, 10.258, 14.694]]}, "run_times": ["melt and quench of 2 cells with the learned potential PET-MAD, 64 runs (169 atoms): 2,095 to 5,695 s each on 4 vCPUs (AMD EPYC, Intel Xeon).", "r²SCAN relaxation, 127 runs (169 atoms): 546 to 6,864 s each on 16 vCPUs (AMD EPYC, Intel Xeon).", "HSE06 single point, 4 runs (169 atoms): 672 to 1,962 s each on 16 vCPUs (AMD EPYC, Intel Xeon).", "r²SCAN relaxation, with no result as it passed its time limit: 21,604 s on 16 vCPUs (Intel Xeon)."]}